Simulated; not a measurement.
{"material": "amorphous SiO₂/largely crystalline HfO₂ with an oxide layer of 50% Ta and 50% W, at 3.6×10¹⁴ cations/cm²", "family": "thinner and thicker dipole layers between amorphous silica and largely crystalline hafnia", "design": {"dopant": "W", "codopant": "Ta", "share": 50, "cations": 4}, "added_cations_1e14_per_cm2": {"Ta": 1.81, "W": 1.81}, "method": "Learned potentials made this structure. NEP89 quenched the two films, and PET-MAD relaxed them, and then, with every mass set to 25 u, melted the middle of the stack at 5000 K, held it at 3200 K for 4.5 ps, cooled it to 1400 K in 9 ps and then to 100 K, and relaxed it. r²SCAN at 500 eV (PAW, Γ point, dipole correction) then relaxed it for up to 12 steps, towards 0.12 eV/Å. Atoms tagged 0 stayed where the potentials put them, and those tagged 2 moved as one body. The undoped stacks' and crystalline oxides' values were calculated beforehand in the DFT code, with the same PAW files. A threshold shift is the vacuum step of a blank, which is the same stack with a layer of HfO₂, less this stack's. The blank's layer has as many cations as this one. What HSE06 adds to the blank is taken from a blank with eight. No cell was tested for whether bonds still join the silica to the hafnia.", "check_against_measurements": "At this dose the method failed its check. With La, Al and Y, mean shifts from the blank were 0.165 V off, where predicting no shift gives 0.166, though the three came out in the measured order. From the stack with no layer, which wasn't the check's zero, they were 0.05 V off. The measured values were interpolated or scaled from other doses, and the other elements and quantities are unchecked at this one. Measured with Ta alone, in other stacks: about +0.1 V from a cap of unknown dose (Sato et al., VLSI Symposium 2008). No measured shift was compared for W.", "limits": "There is no silicon channel, gate metal or fixed charge, and the layer was put at the interface by hand. The potentials have no explicit long-range electrostatics. PET-MAD's energies favour large dipoles more than r²SCAN's do, so it probably exaggerates differences between layers. The slab's free faces can set its gap. The melt's height is fixed by an assumed volume for each oxide, which the added thickness mostly repeats.", "note": "This is one small glass. Its step scatters from glass to glass by 0.6 to 1.2 V, depending on the layer, so only the mean of many is a prediction. A state's shares are as the DFT code divides it among the atoms, and another division would give other shares.", "zero_of_the_shifts": "The blank only adds HfO₂ to HfO₂, which should shift nothing, yet its vacuum step lies 0.21 ± 0.05 V from that of the stack with no layer, for an unknown cause. So the zero of these shifts is unsure by about that much, and those from the blank were mostly more negative than the measured ones. This layer's mean shift is negative from the blank and positive from the stack with no layer, so the calculation doesn't show which way it moves a threshold.", "threshold_shift_of_all_cells_V": {"mean": -0.165, "standard_error": 0.078, "cells": 126, "mean_from_the_stack_with_no_layer": 0.047}, "r2SCAN": {"vacuum_step_hafnia_less_silica_eV": -1.278, "slab_gap_eV": 2.797, "highest_filled_state_shares": {"O": 0.95, "Si": 0.02, "Hf": 0.0, "W": 0.0, "Ta": 0.02}, "lowest_empty_state_shares": {"O": 0.41, "Si": 0.02, "Hf": 0.01, "W": 0.56, "Ta": 0.0}, "threshold_shift_V": -0.802, "largest_force_left_eV_per_angstrom": 0.161, "dopants": {"Ta": {"effective_coordination_number": 4.45, "oxygen_bond_angstrom": 1.898, "share_of_its_oxygens_on_Si": 0.56, "share_of_its_oxygens_on_Hf": 0.22}, "W": {"effective_coordination_number": 3.63, "oxygen_bond_angstrom": 1.781, "share_of_its_oxygens_on_Si": 0.25, "share_of_its_oxygens_on_Hf": 0.25}}, "Si_O_Si_bridges": 41, "oxygens_on_one_Si": 14, "O_O_bonds": 0}, "structure_from_the_learned_potentials": {"cell_angstrom": [10.5, 10.5, 29.0], "elements": "O O O O O Si O Si O O O O Si O Si O Si O Si O O O O Si O Si Si Si O Si O O O Si O Si Si O Si Si O O Si O O Si O Si O O O O O O O Si Si O O O O Si O O O O O O Si O O Si O Hf O O O O Hf Hf O O Hf O O Hf O O Hf O Hf O O O O O Hf O Hf O O O O O O O Hf O O O Hf Hf Hf O O Hf O Hf Hf O O O Hf Hf Hf O O O O O O Hf Hf Hf O O Hf O O O O O O Hf W O W O O O O O O O Ta Ta O O O", "tags": "000101110101011001100000000101101110000000101101110011000101111110111101122221211211221121212222121122221221211221121212221111222112111211111212111111111111111", "positions_angstrom": [[1.98, 3.914, 8.217], [7.871, 2.614, 8.334], [5.545, 5.747, 6.838], [5.999, 4.938, 10.821], [4.013, 0.08, 6.258], [1.52, 1.679, 12.063], [3.383, 4.738, 10.861], [1.886, 4.662, 11.462], [9.98, 6.447, 5.457], [8.614, 8.576, 16.623], [4.756, 4.007, 8.606], [5.12, 0.306, 11.948], [0.583, 4.335, 8.946], [7.359, 9.83, 9.698], [4.488, 9.35, 11.609], [0.914, 9.46, 9.196], [7.845, 2.907, 6.719], [1.252, 3.203, 11.735], [2.117, 10.362, 9.771], [8.814, 4.104, 6.198], [8.344, 1.584, 5.884], [6.611, 7.559, 8.516], [1.002, 4.284, 5.803], [5.262, 9.753, 6.874], [1.362, 9.98, 6.682], [8.335, 0.04, 6.406], [10.143, 5.045, 6.297], [7.148, 9.06, 17.016], [5.351, 8.254, 6.251], [4.69, 3.124, 14.96], [1.67, 8.475, 12.945], [2.798, 0.661, 8.51], [8.095, 6.525, 11.473], [8.314, 10.198, 10.965], [0.472, 1.259, 13.269], [9.176, 7.733, 6.095], [5.084, 4.227, 7.037], [10.095, 8.07, 7.392], [2.203, 3.553, 6.628], [0.196, 9.522, 7.747], [6.27, 3.27, 6.469], [4.989, 9.603, 8.461], [4.539, 1.778, 12.228], [9.394, 0.018, 7.661], [8.741, 1.251, 10.613], [4.746, 4.091, 10.235], [2.123, 1.965, 6.323], [1.889, 4.81, 14.521], [5.954, 9.348, 15.864], [5.121, 2.629, 13.453], [6.756, 10.362, 6.746], [8.835, 9.25, 5.477], [2.988, 1.513, 12.674], [5.467, 8.402, 10.747], [10.26, 2.956, 9.119], [2.582, 0.539, 6.911], [6.294, 7.138, 6.968], [3.157, 9.559, 10.707], [7.734, 7.048, 6.287], [3.25, 3.977, 14.841], [8.346, 3.871, 10.691], [7.478, 4.982, 11.532], [7.455, 4.712, 13.122], [1.835, 5.3, 12.954], [1.303, 0.863, 10.735], [10.331, 5.324, 7.899], [4.754, 2.574, 10.833], [0.893, 5.196, 10.296], [8.766, 2.632, 9.711], [4.737, 1.838, 15.935], [3.7, 4.014, 6.22], [6.133, 8.847, 9.357], [3.011, 8.448, 15.231], [1.759, 7.386, 22.016], [5.257, 0.703, 23.543], [0.009, 1.016, 21.717], [5.256, 3.51, 23.481], [1.705, 1.293, 16.185], [8.76, 2.136, 22.011], [5.274, 1.436, 17.822], [5.402, 4.912, 19.236], [1.757, 0.703, 23.538], [3.493, 3.806, 19.383], [5.17, 6.651, 15.701], [5.26, 8.763, 23.489], [5.26, 7.387, 22.02], [6.886, 7.528, 13.841], [1.929, 10.14, 19.353], [3.51, 10.052, 23.115], [0.04, 5.396, 17.834], [0.011, 10.054, 23.113], [8.735, 2.391, 19.801], [3.508, 1.017, 21.723], [8.759, 5.951, 23.541], [5.254, 5.949, 23.543], [7.013, 8.795, 21.538], [1.549, 1.3, 18.339], [0.009, 6.269, 21.721], [8.741, 1.477, 17.921], [1.77, 7.598, 19.863], [1.757, 5.95, 23.536], [3.508, 6.27, 21.721], [1.755, 3.51, 23.476], [7.008, 6.271, 21.728], [3.413, 7.723, 17.812], [3.502, 3.54, 21.526], [0.006, 4.799, 23.105], [5.273, 2.399, 19.79], [0.008, 8.79, 21.535], [8.529, 5.015, 19.224], [10.386, 4.027, 19.382], [3.505, 4.8, 23.107], [5.258, 2.136, 22.014], [10.117, 0.149, 18.499], [5.801, 4.153, 15.458], [7.01, 10.053, 23.119], [3.353, 2.282, 18.082], [1.758, 2.135, 22.007], [8.98, 6.812, 17.747], [1.762, 8.761, 23.485], [8.757, 3.512, 23.48], [0.004, 3.541, 21.522], [1.783, 6.361, 18.145], [5.033, 6.538, 18.056], [0.135, 8.901, 19.393], [7.208, 0.067, 17.702], [7.007, 3.544, 21.528], [7.009, 1.021, 21.729], [8.76, 8.762, 23.493], [8.166, 5.723, 16.257], [1.656, 2.459, 19.926], [7.007, 4.801, 23.112], [7.013, 3.757, 19.489], [3.589, 8.918, 19.445], [9.062, 7.689, 19.666], [8.764, 0.704, 23.54], [6.914, 5.629, 14.821], [1.736, 4.934, 19.65], [3.416, 5.16, 17.788], [4.973, 7.471, 19.861], [10.5, 2.657, 17.883], [3.517, 8.794, 21.533], [9.348, 1.529, 15.795], [8.76, 7.389, 22.021], [1.136, 8.202, 14.519], [9.409, 8.995, 11.208], [0.434, 1.72, 15.054], [7.574, 9.812, 12.41], [4.633, 10.248, 18.506], [0.748, 3.522, 14.806], [4.392, 8.555, 13.009], [6.7, 7.696, 17.83], [0.591, 9.783, 15.065], [1.521, 6.204, 15.303], [4.826, 8.261, 14.824], [8.402, 8.016, 12.638], [9.825, 7.677, 13.846], [7.031, 2.641, 17.798], [0.372, 7.862, 17.675]]}, "structure_after_r2SCAN": {"cell_angstrom": [10.5, 10.5, 29.0], "elements": "O O O O O Si O Si O O O O Si O Si O Si O Si O O O O Si O Si Si Si O Si O O O Si O Si Si O Si Si O O Si O O Si O Si O O O O O O O Si Si O O O O Si O O O O O O Si O O Si O Hf O O O O Hf Hf O O Hf O O Hf O O Hf O Hf O O O O O Hf O Hf O O O O O O O Hf O O O Hf Hf Hf O O Hf O Hf Hf O O O Hf Hf Hf O O O O O O Hf Hf Hf O O Hf O O O O O O Hf W O W O O O O O O O Ta Ta O O O", "tags": "000101110101011001100000000101101110000000101101110011000101111110111101122221211211221121212222121122221221211221121212221111222112111211111212111111111111111", "positions_angstrom": [[1.98, 3.914, 8.217], [7.871, 2.614, 8.334], [5.545, 5.747, 6.838], [6.016, 4.838, 10.805], [4.013, 0.08, 6.258], [1.562, 1.781, 12.03], [3.445, 5.018, 10.768], [1.969, 4.862, 11.389], [9.98, 6.447, 5.457], [8.397, 8.806, 16.209], [4.756, 4.007, 8.606], [5.154, 0.373, 11.884], [0.583, 4.335, 8.946], [7.33, 9.879, 9.627], [4.484, 9.428, 11.542], [0.914, 9.46, 9.196], [7.845, 2.907, 6.719], [1.632, 3.339, 11.761], [2.078, 10.413, 9.767], [8.814, 4.104, 6.198], [8.344, 1.584, 5.884], [6.611, 7.559, 8.516], [1.002, 4.284, 5.803], [5.262, 9.753, 6.874], [1.362, 9.98, 6.682], [8.335, 0.04, 6.406], [10.143, 5.045, 6.297], [6.968, 9.341, 16.664], [5.351, 8.254, 6.251], [4.459, 3.294, 14.721], [1.398, 9.01, 12.793], [2.798, 0.661, 8.51], [8.128, 6.446, 11.307], [8.344, 10.181, 10.865], [0.342, 1.64, 13.148], [9.176, 7.733, 6.095], [5.084, 4.227, 7.037], [10.095, 8.07, 7.392], [2.203, 3.553, 6.628], [0.196, 9.522, 7.747], [6.27, 3.27, 6.469], [4.989, 9.603, 8.461], [4.438, 1.798, 12.142], [9.394, 0.018, 7.661], [8.79, 1.224, 10.555], [4.697, 4.128, 10.21], [2.123, 1.965, 6.323], [1.777, 5.133, 14.35], [5.74, 9.634, 15.563], [4.981, 2.829, 13.24], [6.756, 10.362, 6.746], [8.835, 9.25, 5.477], [2.956, 1.342, 12.69], [5.476, 8.438, 10.746], [10.26, 2.956, 9.119], [2.582, 0.539, 6.911], [6.294, 7.138, 6.968], [3.149, 9.625, 10.669], [7.734, 7.048, 6.287], [2.985, 4.068, 14.588], [8.376, 3.804, 10.708], [7.496, 4.935, 11.483], [7.446, 4.705, 13.079], [1.803, 5.657, 12.798], [1.283, 0.973, 10.7], [10.331, 5.324, 7.899], [4.461, 2.6, 10.739], [0.867, 5.224, 10.272], [8.778, 2.607, 9.691], [4.526, 1.963, 15.621], [3.7, 4.014, 6.22], [6.136, 8.856, 9.34], [2.659, 8.938, 15.137], [1.569, 7.738, 21.585], [5.066, 1.055, 23.113], [-0.182, 1.368, 21.286], [5.065, 3.862, 23.05], [1.443, 1.617, 15.763], [8.569, 2.488, 21.58], [5.116, 1.694, 17.499], [5.233, 5.195, 18.89], [1.566, 1.055, 23.108], [3.321, 4.115, 18.961], [4.946, 6.911, 15.418], [5.07, 9.115, 23.059], [5.069, 7.739, 21.589], [6.941, 7.53, 13.572], [1.767, 10.446, 18.895], [3.319, 10.403, 22.684], [-0.165, 5.694, 17.406], [-0.18, 10.405, 22.682], [8.592, 2.723, 19.361], [3.318, 1.369, 21.292], [8.569, 6.302, 23.11], [5.064, 6.301, 23.112], [6.822, 9.147, 21.107], [1.364, 1.6, 17.915], [-0.182, 6.621, 21.29], [8.547, 1.767, 17.496], [1.596, 7.908, 19.414], [1.567, 6.301, 23.106], [3.318, 6.622, 21.29], [1.565, 3.862, 23.045], [6.818, 6.623, 21.297], [3.306, 8.0, 17.39], [3.312, 3.891, 21.095], [-0.184, 5.151, 22.675], [5.1, 2.704, 19.393], [-0.182, 9.142, 21.104], [8.378, 5.342, 18.898], [10.226, 4.324, 18.938], [3.314, 5.152, 22.676], [5.067, 2.487, 21.583], [9.946, 0.474, 18.1], [5.476, 4.381, 15.269], [6.82, 10.405, 22.688], [3.176, 2.559, 17.706], [1.567, 2.487, 21.577], [8.782, 7.107, 17.403], [1.571, 9.113, 23.054], [8.567, 3.863, 23.049], [-0.187, 3.893, 21.092], [1.618, 6.641, 17.612], [4.906, 6.802, 17.716], [-0.016, 9.212, 18.956], [7.06, 0.34, 17.347], [6.816, 3.896, 21.097], [6.818, 1.372, 21.299], [8.57, 9.114, 23.062], [7.786, 5.875, 16.155], [1.401, 2.782, 19.478], [6.816, 5.152, 22.681], [6.868, 4.073, 19.067], [3.393, 9.19, 19.029], [8.884, 8.03, 19.25], [8.573, 1.056, 23.11], [6.703, 5.773, 14.603], [1.561, 5.244, 19.165], [3.29, 5.436, 17.389], [4.789, 7.771, 19.475], [10.324, 2.974, 17.349], [3.327, 9.145, 21.103], [8.993, 1.916, 15.398], [8.569, 7.741, 21.59], [0.877, 8.563, 14.343], [9.392, 8.934, 10.988], [0.128, 2.301, 14.836], [7.653, 9.809, 12.316], [4.503, 10.501, 18.155], [0.438, 4.088, 14.576], [4.244, 8.629, 12.93], [6.521, 8.021, 17.527], [0.138, 9.998, 14.917], [1.566, 6.477, 15.243], [4.428, 8.563, 14.774], [8.419, 7.965, 12.455], [9.814, 7.606, 13.698], [6.846, 2.919, 17.405], [0.198, 8.168, 17.236]]}, "run_times": ["melt and quench of 2 cells with the learned potential PET-MAD, 64 runs (159 atoms): 2,509 to 5,052 s each on 4 vCPUs (AMD EPYC, Intel Xeon).", "r²SCAN relaxation, 128 runs (159 atoms): 104 to 680 s each on 16 vCPUs (AMD EPYC, Intel Xeon).", "HSE06 single point, 4 runs (159 atoms): 399 to 726 s each on 16 vCPUs (AMD EPYC)."]}